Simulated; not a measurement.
{"subject": "Diffusion of N along the Σ9 (114)[1-10] symmetric tilt boundary of Ir (fcc)", "series": ["Solutes and the host's own atoms diffusing along the Σ9 (114)[1-10] symmetric tilt boundary of Ir (fcc), in which the moving element changes", "Diffusion of N along grain boundaries of Ir (fcc), in which the boundary changes", "Diffusion of N along the Σ9 (114)[1-10] symmetric tilt boundary of metals, in which the host changes"], "method": "Plane-wave PAW r²SCAN, at a cutoff of 570 eV, with no spin–orbit coupling, zero-point energy, tunnelling or entropy. The periodic cell has 200 sites and one defect, 10.9 Å from its images. Its size is fixed, as are the atoms at its second boundary, 11.6 Å away. The perfect crystal's cell has 108 sites, and meshes that are about as dense. A learned potential proposed the defect's forms and the hops between them, some of several atoms at once, within about 4.5 Å of the boundary. An optimiser of ours then relaxed on r²SCAN's forces the forms that might be lowest, and the forms and saddles of the lowest routes, aiming at 0.03 eV/Å, on 4 k-points and with a Gaussian smearing of 0.25 eV. Those runs had no spin. Hops in which atoms pass from site to site in a ring round the cell were left out. Each relaxed hop was traced from end to end, in steps that move no atom by more than about 1 Å, so a short one may have no points but its ends and its top. No frequencies were calculated. Each energy is a single point on 21 k-points, with a search for lower electronic states, extrapolated from a smearing of 0.15 eV. There the program solves a few k-points and interpolates to the rest, and the search's trials take a coarser mesh. The other methods are such single points on r²SCAN's deciding structures, on 21 k-points, scaled to their own volume of Ir: PBEsol (480 eV, lengths × 0.9959) and RPBE (480 eV, lengths × 1.011). Lengths, charges and moments are r²SCAN's. A route is a chain of hops that carries N on without end, at least partly along the named direction, and its migration barrier is its highest point over that defect's lowest form. Each activation energy counts from the lowest state in its own cell, so where the boundary binds the mover it can have a higher one than the crystal and still carry more. An activation energy adds the cost of forming that defect from the lowest state of N in the same cell, with the host's atoms taken from or given to the perfect crystal. N was made to travel only as an interstitial.", "known_errors": "In random cases without a gap, a second search, twice as hard and on another potential, changed the easiest direction's value by 0.03 eV on average (2% of the mean value), and by over 0.1 eV in 4 of 32, and the other direction's by 0.02 eV on average (1% of the mean value), and by over 0.1 eV in 3 of 32. In tests, mostly of metals' grain boundaries, a new search in a cell of about twice the area changed the easiest direction's value by 0.15 eV on average (8% of the mean value), and by over 0.1 eV in 7 of 12, and the other direction's by 0.13 eV on average (6% of the mean value), and by over 0.1 eV in 3 of 11. One ordered boundary or interface at 0 K isn't a real one, which is more disordered and has many routes.", "lab_check": "This sort missed its lab check, of activation energies in metals. Differences between guests in one metal were off by 0.41 eV, or 148% of their measured size. Differences between metals' self-diffusion were off by 0.50 eV, or 54% of their measured size. Most guests' measurements are of the triple product, which includes segregation, and were compared with the route's top over the guest in the perfect crystal. The median of three of our higher-energy boundaries stood for a polycrystal. Each was taken in its easiest direction, though a real polycrystal needs the harder ones too.", "clean_boundary": {"method": "r²SCAN", "crystal": "fcc", "sigma": 9, "disorientation_deg": 38.94, "energy_J_m2": 1.63, "excess_volume_A": 0.31, "work_of_separation_J_m2": 4.76, "roomiest_hole_radius_A": 2.07, "roomiest_hole_radius_in_the_bulk_A": 1.92, "repeat_in_coincidence_cells": 1, "found_by": "A search of 18,417 trials on interatomic potentials, ranked by the learned PET-MAD, varied the grains' slide, the boundary's number of atoms and its repeat, at the crystal's composition. r²SCAN relaxed the lowest candidates, and this is the lowest of those that ended soundly, or the simplest that ties with it. Another form lies within 3% of its energy."}, "in_the_perfect_crystal": [{"defect": "N on a site", "searched": {"PET-MAD": {"starts": 5, "forms": 1}, "r²SCAN": {"forms": 1}}, "forms": [{"form": "A", "N": {"neighbours_A": {"Ir": [1.96, 1.96, 1.96]}, "next_atom_beyond_those_A": 2.94, "Voronoi_volume_A3": 13.2, "from_the_nearest_Ir_site_A": 1.08, "Bader_charge_e": -0.76}, "over_the_lowest_form_eV": {"r²SCAN": 0.0}}], "lowest_form_over_the_lowest_state_of_N_here_eV": {"r²SCAN": 0.93, "PBEsol": 0.96, "RPBE": 0.81}}, {"defect": "N as an interstitial", "searched": {"PET-MAD": {"starts": 23, "forms": 2, "paths": 8}, "r²SCAN": {"forms": 2, "paths": 1}}, "forms": [{"form": "A", "N": {"neighbours_A": {"Ir": [1.9, 1.9, 1.9, 1.9]}, "next_atom_beyond_those_A": 3.2, "Voronoi_volume_A3": 10.3, "Bader_charge_e": -0.93}, "over_the_lowest_form_eV": {"r²SCAN": 0.0}}, {"form": "B", "N": {"neighbours_A": {"Ir": [2.04, 2.04, 2.04, 2.04, 2.04, 2.04]}, "next_atom_beyond_those_A": 3.37, "Voronoi_volume_A3": 8.5, "Bader_charge_e": -1.0}, "over_the_lowest_form_eV": {"r²SCAN": 1.35}}], "lowest_form_over_the_lowest_state_of_N_here_eV": {"r²SCAN": 0.0, "PBEsol": 0.0, "RPBE": 0.0}, "main_hops": [{"hop": 1, "between_forms": ["A", "B"], "atoms_that_move_A": [["N", 1.67]], "N_at_the_top": {"neighbours_A": {"Ir": [1.84, 1.84, 1.89]}, "next_atom_beyond_those_A": 2.37, "Voronoi_volume_A3": 9.4, "Bader_charge_e": -0.89}, "top_over_its_two_ends_eV": {"r²SCAN": [2.26, 0.91]}, "top_over_the_lowest_form_eV": {"r²SCAN": 2.26}}], "lowest_route_in_any_direction": {"hops_in_a_repeat": 2, "repeat_A": 2.72, "highest_hop": 1, "migration_barrier_eV": {"r²SCAN": 2.26, "PBEsol": 2.1, "RPBE": 2.01}}}], "at_the_boundary": [{"defect": "N on a site", "searched": {"PET-MAD": {"starts": 35, "forms": 21}, "r²SCAN": {"forms": 3}}, "forms": [{"form": "A", "N": {"height_A": 0.53, "neighbours_A": {"Ir": [1.98, 1.98, 1.99, 2.02]}, "next_atom_beyond_those_A": 3.29, "Voronoi_volume_A3": 13.2, "from_the_nearest_Ir_site_A": 1.88, "Bader_charge_e": -0.88}, "over_the_lowest_form_eV": {"r²SCAN": 0.0}}], "lowest_form_over_the_lowest_state_of_N_here_eV": {"r²SCAN": 0.03, "PBEsol": 0.25, "RPBE": 0.04}}, {"defect": "N as an interstitial", "searched": {"PET-MAD": {"starts": 116, "forms": 72, "paths": 720}, "r²SCAN": {"forms": 34, "paths": 19, "further_tops_looked_at": 21}}, "forms": [{"form": "A", "N": {"height_A": 0.48, "neighbours_A": {"Ir": [2.02, 2.02, 2.02, 2.04, 2.13]}, "next_atom_beyond_those_A": 3.25, "Voronoi_volume_A3": 10.8, "Bader_charge_e": -0.94}, "over_the_lowest_form_eV": {"r²SCAN": 0.0}}, {"form": "B", "N": {"height_A": 1.69, "neighbours_A": {"Ir": [1.91, 1.94, 1.96, 1.96]}, "next_atom_beyond_those_A": 2.98, "Voronoi_volume_A3": 10.8, "Bader_charge_e": -0.88}, "over_the_lowest_form_eV": {"r²SCAN": 0.0}}, {"form": "C", "N": {"height_A": 0.24, "neighbours_A": {"Ir": [1.96, 1.97, 1.98, 1.98, 2.48]}, "next_atom_beyond_those_A": 3.25, "Voronoi_volume_A3": 10.7, "Bader_charge_e": -0.92}, "over_the_lowest_form_eV": {"r²SCAN": 0.01}}, {"form": "D", "N": {"height_A": 1.51, "neighbours_A": {"Ir": [1.92, 1.93, 1.93, 1.95]}, "next_atom_beyond_those_A": 3.13, "Voronoi_volume_A3": 10.7, "Bader_charge_e": -0.93}, "over_the_lowest_form_eV": {"r²SCAN": 0.09}}, {"form": "E", "N": {"height_A": 0.54, "neighbours_A": {"Ir": [2.0, 2.05, 2.05, 2.16, 2.16]}, "next_atom_beyond_those_A": 2.77, "Voronoi_volume_A3": 10.3, "Bader_charge_e": -0.92}, "over_the_lowest_form_eV": {"r²SCAN": 0.63}}, {"form": "F", "N": {"height_A": 1.15, "neighbours_A": {"Ir": [1.91, 1.93, 1.93, 1.93]}, "next_atom_beyond_those_A": 2.8, "Voronoi_volume_A3": 10.3, "Bader_charge_e": -0.89}, "over_the_lowest_form_eV": {"r²SCAN": 0.92}}, {"form": "G", "N": {"height_A": 0.81, "neighbours_A": {"Ir": [1.9, 2.01, 2.01, 2.07, 2.07]}, "next_atom_beyond_those_A": 3.11, "Voronoi_volume_A3": 9.7, "Bader_charge_e": -0.96}, "over_the_lowest_form_eV": {"r²SCAN": 0.96}}, {"form": "H", "N": {"height_A": 0.98, "neighbours_A": {"Ir": [1.91, 1.91, 1.92, 1.92]}, "next_atom_beyond_those_A": 2.99, "Voronoi_volume_A3": 11.0, "Bader_charge_e": -0.9}, "host_atoms_well_off_their_sites": 1, "over_the_lowest_form_eV": {"r²SCAN": 1.16}}, {"form": "I", "N": {"height_A": 2.51, "neighbours_A": {"Ir": [1.92, 2.02, 2.02, 2.08, 2.08]}, "next_atom_beyond_those_A": 2.82, "Voronoi_volume_A3": 9.5, "Bader_charge_e": -0.92}, "over_the_lowest_form_eV": {"r²SCAN": 1.57}}, {"form": "J", "N": {"height_A": 1.73, "neighbours_A": {"Ir": [1.92, 1.99, 1.99, 2.05, 2.05]}, "next_atom_beyond_those_A": 3.14, "Voronoi_volume_A3": 9.8, "Bader_charge_e": -0.97}, "over_the_lowest_form_eV": {"r²SCAN": 1.75}}, {"form": "K", "N": {"height_A": 1.74, "neighbours_A": {"Ir": [2.08, 2.09, 2.09, 2.1, 2.14, 2.17]}, "next_atom_beyond_those_A": 2.7, "Voronoi_volume_A3": 9.1, "Bader_charge_e": -0.93}, "over_the_lowest_form_eV": {"r²SCAN": 2.04}}], "lowest_form_over_the_lowest_state_of_N_here_eV": {"r²SCAN": 0.0, "PBEsol": 0.0, "RPBE": 0.0}, "main_hops": [{"hop": 1, "between_forms": ["E", "A"], "atoms_that_move_A": [["N", 1.49]], "N_at_the_top": {"height_A": 0.38, "neighbours_A": {"Ir": [1.89, 1.95, 1.96]}, "next_atom_beyond_those_A": 2.49, "Voronoi_volume_A3": 11.2, "Bader_charge_e": -0.84}, "top_over_its_two_ends_eV": {"r²SCAN": [0.3, 0.93]}, "top_over_the_lowest_form_eV": {"r²SCAN": 0.93}}, {"hop": 2, "between_forms": ["G", "K"], "atoms_that_move_A": [["N", 1.11]], "N_at_the_top": {"height_A": 1.44, "neighbours_A": {"Ir": [2.02, 2.02, 2.03, 2.04]}, "next_atom_beyond_those_A": 2.4, "Voronoi_volume_A3": 9.3, "Bader_charge_e": -0.93}, "top_over_its_two_ends_eV": {"r²SCAN": [1.2, 0.12]}, "top_over_the_lowest_form_eV": {"r²SCAN": 2.16}}, {"hop": 3, "between_forms": ["K", "I"], "atoms_that_move_A": [["N", 0.87]], "N_at_the_top": {"height_A": 1.63, "neighbours_A": {"Ir": [1.86, 1.87, 1.92]}, "next_atom_beyond_those_A": 2.47, "Voronoi_volume_A3": 10.6, "Bader_charge_e": -0.85}, "top_over_its_two_ends_eV": {"r²SCAN": [0.15, 0.63]}, "top_over_the_lowest_form_eV": {"r²SCAN": 2.19}}, {"hop": 4, "between_forms": ["F", "H"], "atoms_that_move_A": [["N", 1.44]], "N_at_the_top": {"height_A": 0.93, "neighbours_A": {"Ir": [1.83, 1.88, 1.88]}, "next_atom_beyond_those_A": 2.51, "Voronoi_volume_A3": 10.8, "Bader_charge_e": -0.87}, "top_over_its_two_ends_eV": {"r²SCAN": [1.35, 1.11]}, "top_over_the_lowest_form_eV": {"r²SCAN": 2.27}}, {"hop": 5, "between_forms": ["I", "J"], "atoms_that_move_A": [["N", 1.95]], "N_at_the_top": {"height_A": 1.68, "neighbours_A": {"Ir": [1.96, 1.97, 2.03, 2.03]}, "next_atom_beyond_those_A": 2.42, "Voronoi_volume_A3": 9.3, "Bader_charge_e": -0.93}, "top_over_its_two_ends_eV": {"r²SCAN": [1.08, 0.9]}, "top_over_the_lowest_form_eV": {"r²SCAN": 2.65}}], "lowest_route_along_[1-10]": {"hops_in_a_repeat": 2, "repeat_A": {"[1-10]": 2.72, "[22-1]": 0.0}, "highest_hop": 1, "migration_barrier_eV": {"r²SCAN": 0.93, "PBEsol": 0.84, "RPBE": 0.79}}, "lowest_route_along_[22-1]": {"hops_in_a_repeat": 16, "repeat_A": {"[1-10]": 2.72, "[22-1]": 11.54}, "highest_hop": 5, "migration_barrier_eV": {"r²SCAN": 2.65, "PBEsol": 2.58, "RPBE": 2.41}}}], "result": {"in the perfect crystal": {"carried_in_r²SCAN_by": "N as an interstitial", "activation_energy_eV": {"r²SCAN": 2.26, "PBEsol": 2.1, "RPBE": 2.01}}, "along [1-10]": {"carried_in_r²SCAN_by": "N as an interstitial", "activation_energy_eV": {"r²SCAN": 0.93, "PBEsol": 0.84, "RPBE": 0.79}}, "along [22-1]": {"carried_in_r²SCAN_by": "N as an interstitial", "activation_energy_eV": {"r²SCAN": 2.65, "PBEsol": 2.58, "RPBE": 2.41}}, "segregation_energy_eV_negative_if_bound": {"r²SCAN": -1.54, "PBEsol": -1.75, "RPBE": -1.44}, "easiest_top_over_the_lowest_state_in_the_perfect_crystal_eV": {"r²SCAN": -0.61, "PBEsol": -0.91, "RPBE": -0.65}, "easiest_direction_less_the_perfect_crystal_eV": {"r²SCAN": -1.33, "PBEsol": -1.26, "RPBE": -1.22}, "agreement": "The methods agree on the sign. In r²SCAN, PBEsol and RPBE the activation energy is lower along the boundary. They span 0.11 eV, or 8% of the largest.", "with_the_segregation_energy_counted": {"about": "That difference plus the segregation energy is the change in the activation energy of the flux of N, while it's dilute and in equilibrium with the perfect crystal. A strongly bound one soon fills its sites, and then gains less.", "easiest_direction_less_the_perfect_crystal_eV": {"r²SCAN": -2.87, "PBEsol": -3.01, "RPBE": -2.66}, "agreement": "The methods agree on the sign. In r²SCAN, PBEsol and RPBE that flux has a lower activation energy along the boundary. They span 0.35 eV, or 12% of the largest."}, "log10_rates": {"about": "The common logarithm of (kT/h) exp(−E/kT), per second, with that activation energy as E. The prefactor is assumed, and entropies and correlation are left out, so it may be off by a few powers of ten.", "at_100_C": {"easiest direction": {"r²SCAN": 0.3, "PBEsol": 1.5, "RPBE": 2.2, "spread": 1.9}, "perfect crystal": {"r²SCAN": -17.6, "PBEsol": -15.5, "RPBE": -14.3, "spread": 3.3}}, "at_400_C": {"easiest direction": {"r²SCAN": 6.2, "PBEsol": 6.9, "RPBE": 7.2, "spread": 1.0}, "perfect crystal": {"r²SCAN": -3.8, "PBEsol": -2.6, "RPBE": -1.9, "spread": 1.9}}}}, "structures": {"of": "N as an interstitial, at the boundary, relaxed in r²SCAN", "cell_A": [[10.8752, 0.0, 0.0], [5.4376, 11.5349, 0.0], [0.0, 0.0, 23.2829]], "boundary_at_z_A": 11.64, "symbols": "Ir Ir Ir Ir Ir Ir Ir Ir Ir Ir Ir Ir Ir Ir Ir Ir Ir Ir Ir Ir Ir Ir Ir Ir Ir Ir Ir Ir Ir Ir Ir Ir Ir Ir Ir Ir Ir Ir Ir Ir Ir Ir Ir Ir Ir Ir Ir Ir Ir Ir Ir Ir Ir Ir Ir Ir Ir Ir Ir Ir Ir Ir Ir Ir Ir Ir Ir Ir Ir Ir Ir Ir Ir Ir Ir Ir Ir Ir Ir Ir Ir Ir Ir Ir Ir Ir Ir Ir Ir Ir Ir Ir Ir Ir Ir Ir Ir Ir Ir Ir Ir Ir Ir Ir Ir Ir Ir Ir Ir Ir Ir Ir Ir Ir Ir Ir Ir Ir Ir Ir Ir Ir Ir Ir Ir Ir Ir Ir Ir Ir Ir Ir Ir Ir Ir Ir Ir Ir Ir Ir Ir Ir Ir Ir Ir Ir Ir Ir Ir Ir Ir Ir Ir Ir Ir Ir Ir Ir Ir Ir Ir Ir Ir Ir Ir Ir Ir Ir Ir Ir Ir Ir Ir Ir Ir Ir Ir Ir Ir Ir Ir Ir Ir Ir Ir Ir Ir Ir Ir Ir Ir Ir Ir Ir Ir Ir Ir Ir Ir Ir N", "lowest_form_A": [[2.04, 9.46, 0.51], [0.68, 4.57, 0.57], [0.68, 0.23, 0.78], [0.68, 7.23, 1.7], [2.04, 2.5, 1.78], [2.04, 4.4, 21.48], [0.68, 8.8, 21.66], [2.04, 1.82, 22.41], [2.04, 6.69, 22.83], [4.76, 9.46, 0.51], [3.4, 4.57, 0.57], [3.4, 0.23, 0.78], [3.4, 7.23, 1.7], [4.76, 2.5, 1.78], [4.76, 4.4, 21.48], [3.4, 8.8, 21.66], [4.76, 1.82, 22.41], [4.76, 6.69, 22.83], [7.48, 9.46, 0.51], [6.12, 4.57, 0.57], [6.12, 0.23, 0.78], [6.12, 7.23, 1.7], [7.48, 2.5, 1.78], [7.48, 4.4, 21.48], [6.12, 8.8, 21.66], [7.48, 1.82, 22.41], [7.48, 6.69, 22.83], [10.2, 9.46, 0.51], [8.84, 4.57, 0.57], [8.84, 0.23, 0.78], [8.84, 7.23, 1.7], [10.2, 2.5, 1.78], [10.2, 4.4, 21.48], [8.84, 8.8, 21.66], [10.2, 1.82, 22.41], [10.2, 6.69, 22.83], [0.68, 9.7, 2.72], [2.04, 5.19, 2.88], [0.68, 0.72, 3.38], [2.04, 7.77, 3.96], [0.68, 3.27, 4.18], [2.04, 10.38, 4.87], [0.68, 5.84, 5.2], [2.04, 1.37, 5.62], [0.68, 8.46, 6.2], [2.04, 3.9, 6.45], [0.68, 10.98, 7.12], [2.04, 6.53, 7.48], [0.68, 1.95, 7.9], [2.04, 9.05, 8.51], [0.68, 4.59, 8.62], [2.03, 0.09, 9.43], [0.68, 7.12, 9.82], [2.02, 2.75, 10.0], [0.7, 9.67, 10.78], [0.68, 4.85, 11.18], [0.68, 2.08, 12.15], [2.04, 6.96, 12.21], [2.07, 11.27, 12.43], [2.04, 4.3, 13.34], [0.69, 9.0, 13.49], [2.04, 1.83, 14.36], [0.68, 6.36, 14.53], [2.04, 10.82, 15.04], [0.68, 3.76, 15.6], [2.04, 8.26, 15.84], [0.68, 1.15, 16.54], [2.04, 5.69, 16.84], [0.68, 10.17, 17.29], [2.04, 3.09, 17.85], [0.68, 7.64, 18.11], [2.04, 0.56, 18.79], [0.68, 5.01, 19.13], [2.04, 9.58, 19.55], [0.68, 2.49, 20.16], [2.04, 6.95, 20.28], [0.68, 11.44, 21.09], [3.4, 9.7, 2.72], [4.76, 5.19, 2.88], [3.4, 0.72, 3.38], [4.76, 7.77, 3.96], [3.4, 3.27, 4.18], [4.76, 10.38, 4.88], [3.4, 5.84, 5.2], [4.76, 1.37, 5.62], [3.4, 8.45, 6.2], [4.76, 3.9, 6.45], [3.4, 10.97, 7.13], [4.76, 6.53, 7.48], [3.39, 1.97, 7.89], [4.76, 9.04, 8.51], [3.39, 4.6, 8.62], [4.76, 0.04, 9.39], [3.4, 7.14, 9.83], [4.76, 2.84, 10.02], [3.4, 9.7, 10.76], [3.4, 4.88, 11.18], [3.34, 2.09, 12.16], [4.76, 6.99, 12.21], [4.76, 11.31, 12.41], [4.76, 4.32, 13.35], [3.4, 9.03, 13.45], [4.76, 1.84, 14.38], [3.4, 6.35, 14.52], [4.76, 10.82, 15.03], [3.4, 3.77, 15.6], [4.76, 8.26, 15.83], [3.4, 1.16, 16.54], [4.76, 5.69, 16.84], [3.4, 10.16, 17.27], [4.76, 3.09, 17.85], [3.4, 7.63, 18.11], [4.76, 0.56, 18.79], [3.4, 5.01, 19.13], [4.76, 9.58, 19.55], [3.4, 2.49, 20.16], [4.76, 6.95, 20.28], [3.4, 11.44, 21.09], [6.12, 9.7, 2.72], [7.48, 5.19, 2.88], [6.12, 0.72, 3.38], [7.48, 7.77, 3.96], [6.12, 3.27, 4.18], [7.47, 10.38, 4.87], [6.12, 5.84, 5.2], [7.48, 1.37, 5.62], [6.12, 8.45, 6.2], [7.48, 3.9, 6.45], [6.12, 10.97, 7.13], [7.48, 6.53, 7.48], [6.13, 1.97, 7.89], [7.48, 9.05, 8.51], [6.12, 4.6, 8.62], [7.49, 0.09, 9.43], [6.12, 7.13, 9.83], [7.5, 2.75, 10.0], [6.11, 9.7, 10.76], [6.12, 4.88, 11.18], [6.17, 2.1, 12.16], [7.48, 6.96, 12.21], [7.45, 11.27, 12.44], [7.48, 4.3, 13.34], [6.12, 9.03, 13.45], [7.48, 1.83, 14.36], [6.12, 6.35, 14.52], [7.47, 10.82, 15.04], [6.12, 3.77, 15.6], [7.47, 8.26, 15.84], [6.12, 1.16, 16.54], [7.48, 5.69, 16.84], [6.12, 10.16, 17.27], [7.48, 3.09, 17.85], [6.12, 7.64, 18.11], [7.48, 0.56, 18.79], [6.12, 5.01, 19.13], [7.47, 9.58, 19.55], [6.12, 2.49, 20.16], [7.47, 6.95, 20.28], [6.12, 11.44, 21.09], [8.84, 9.7, 2.72], [10.2, 5.19, 2.88], [8.84, 0.72, 3.38], [10.2, 7.77, 3.96], [8.84, 3.27, 4.18], [10.2, 10.39, 4.88], [8.84, 5.84, 5.2], [10.2, 1.37, 5.62], [8.84, 8.46, 6.2], [10.2, 3.89, 6.45], [8.84, 10.98, 7.12], [10.2, 6.54, 7.48], [8.84, 1.95, 7.9], [10.2, 9.06, 8.51], [8.84, 4.59, 8.62], [10.2, 0.09, 9.43], [8.84, 7.12, 9.82], [10.2, 2.74, 10.01], [8.82, 9.67, 10.78], [8.84, 4.85, 11.18], [8.84, 2.08, 12.15], [10.2, 6.98, 12.2], [10.2, 11.12, 12.56], [10.2, 4.31, 13.34], [8.83, 9.0, 13.49], [10.2, 1.84, 14.36], [8.84, 6.36, 14.53], [10.2, 10.83, 15.1], [8.84, 3.76, 15.6], [10.2, 8.26, 15.85], [8.84, 1.15, 16.54], [10.2, 5.69, 16.85], [8.83, 10.16, 17.29], [10.2, 3.09, 17.85], [8.83, 7.64, 18.11], [10.2, 0.56, 18.79], [8.84, 5.01, 19.13], [10.2, 9.58, 19.55], [8.84, 2.49, 20.16], [10.2, 6.95, 20.28], [8.84, 11.44, 21.09], [4.76, 1.05, 11.16]], "top_of_the_easiest_route_A": [[2.04, 9.46, 0.51], [0.68, 4.57, 0.57], [0.68, 0.23, 0.78], [0.68, 7.23, 1.7], [2.04, 2.5, 1.78], [2.04, 4.4, 21.48], [0.68, 8.8, 21.66], [2.04, 1.82, 22.41], [2.04, 6.69, 22.83], [4.76, 9.46, 0.51], [3.4, 4.57, 0.57], [3.4, 0.23, 0.78], [3.4, 7.23, 1.7], [4.76, 2.5, 1.78], [4.76, 4.4, 21.48], [3.4, 8.8, 21.66], [4.76, 1.82, 22.41], [4.76, 6.69, 22.83], [7.48, 9.46, 0.51], [6.12, 4.57, 0.57], [6.12, 0.23, 0.78], [6.12, 7.23, 1.7], [7.48, 2.5, 1.78], [7.48, 4.4, 21.48], [6.12, 8.8, 21.66], [7.48, 1.82, 22.41], [7.48, 6.69, 22.83], [10.2, 9.46, 0.51], [8.84, 4.57, 0.57], [8.84, 0.23, 0.78], [8.84, 7.23, 1.7], [10.2, 2.5, 1.78], [10.2, 4.4, 21.48], [8.84, 8.8, 21.66], [10.2, 1.82, 22.41], [10.2, 6.69, 22.83], [0.69, 9.69, 2.72], [2.04, 5.18, 2.87], [0.68, 0.72, 3.38], [2.05, 7.77, 3.96], [0.68, 3.27, 4.18], [2.04, 10.38, 4.87], [0.69, 5.84, 5.19], [2.04, 1.37, 5.62], [0.69, 8.45, 6.2], [2.04, 3.89, 6.45], [0.7, 10.96, 7.13], [2.05, 6.53, 7.46], [0.7, 1.97, 7.9], [2.05, 9.05, 8.51], [0.69, 4.61, 8.62], [2.11, 0.1, 9.39], [0.68, 7.12, 9.81], [2.08, 2.77, 9.99], [0.69, 9.69, 10.78], [0.68, 4.88, 11.18], [0.68, 2.25, 12.13], [2.04, 7.0, 12.19], [2.06, 11.33, 12.39], [2.04, 4.33, 13.35], [0.66, 9.04, 13.48], [2.02, 1.82, 14.34], [0.67, 6.37, 14.51], [2.02, 10.82, 15.04], [0.67, 3.75, 15.6], [2.03, 8.27, 15.85], [0.68, 1.16, 16.54], [2.03, 5.69, 16.83], [0.67, 10.17, 17.28], [2.04, 3.09, 17.86], [0.67, 7.63, 18.11], [2.04, 0.56, 18.78], [0.68, 5.02, 19.12], [2.03, 9.58, 19.55], [0.68, 2.49, 20.16], [2.03, 6.95, 20.29], [0.68, 11.44, 21.08], [3.4, 9.69, 2.72], [4.76, 5.19, 2.88], [3.4, 0.72, 3.38], [4.76, 7.77, 3.96], [3.4, 3.27, 4.17], [4.76, 10.39, 4.89], [3.4, 5.84, 5.19], [4.77, 1.36, 5.61], [3.41, 8.46, 6.21], [4.76, 3.88, 6.45], [3.42, 10.98, 7.16], [4.77, 6.52, 7.46], [3.42, 1.95, 7.89], [4.77, 9.05, 8.52], [3.41, 4.6, 8.62], [4.79, 0.08, 9.46], [3.39, 7.1, 9.79], [4.76, 2.74, 10.0], [3.38, 9.62, 10.8], [3.4, 4.86, 11.19], [3.41, 2.15, 12.15], [4.76, 7.08, 12.14], [4.73, 11.03, 12.58], [4.75, 4.3, 13.35], [3.34, 8.96, 13.56], [4.75, 1.83, 14.36], [3.41, 6.37, 14.52], [4.75, 10.82, 15.12], [3.39, 3.76, 15.6], [4.75, 8.26, 15.87], [3.39, 1.16, 16.53], [4.75, 5.69, 16.84], [3.38, 10.17, 17.3], [4.75, 3.09, 17.86], [3.39, 7.63, 18.12], [4.75, 0.56, 18.78], [3.4, 5.02, 19.13], [4.75, 9.58, 19.55], [3.4, 2.49, 20.16], [4.75, 6.96, 20.28], [3.4, 11.44, 21.09], [6.12, 9.7, 2.72], [7.48, 5.19, 2.88], [6.12, 0.72, 3.38], [7.48, 7.77, 3.96], [6.12, 3.27, 4.18], [7.48, 10.39, 4.88], [6.12, 5.84, 5.19], [7.48, 1.36, 5.62], [6.12, 8.46, 6.2], [7.48, 3.88, 6.45], [6.13, 10.98, 7.14], [7.48, 6.52, 7.46], [6.12, 1.93, 7.9], [7.48, 9.05, 8.52], [6.12, 4.57, 8.62], [7.52, 0.08, 9.47], [6.12, 7.04, 9.75], [7.47, 2.75, 10.0], [6.14, 9.39, 10.9], [6.11, 4.85, 11.19], [6.11, 2.08, 12.14], [7.46, 7.09, 12.14], [7.48, 11.31, 12.35], [7.46, 4.33, 13.36], [6.11, 8.95, 13.62], [7.46, 1.81, 14.35], [6.12, 6.35, 14.52], [7.47, 10.83, 15.03], [6.11, 3.76, 15.6], [7.48, 8.27, 15.85], [6.11, 1.16, 16.54], [7.48, 5.69, 16.84], [6.12, 10.17, 17.3], [7.47, 3.1, 17.86], [6.12, 7.63, 18.11], [7.47, 0.56, 18.78], [6.11, 5.02, 19.13], [7.48, 9.58, 19.55], [6.12, 2.49, 20.16], [7.48, 6.95, 20.29], [6.12, 11.44, 21.09], [8.84, 9.69, 2.72], [10.2, 5.18, 2.87], [8.84, 0.72, 3.38], [10.2, 7.77, 3.96], [8.84, 3.27, 4.18], [10.2, 10.38, 4.88], [8.84, 5.84, 5.19], [10.2, 1.37, 5.62], [8.84, 8.45, 6.2], [10.2, 3.9, 6.45], [8.85, 10.97, 7.13], [10.2, 6.53, 7.46], [8.83, 1.96, 7.88], [10.21, 9.05, 8.51], [8.83, 4.61, 8.62], [10.28, 0.1, 9.46], [8.85, 7.12, 9.79], [10.16, 2.81, 9.99], [8.86, 9.68, 10.76], [8.83, 4.88, 11.2], [8.77, 2.3, 12.19], [10.19, 7.0, 12.19], [10.18, 11.33, 12.39], [10.2, 4.32, 13.36], [8.82, 9.1, 13.44], [10.18, 1.8, 14.34], [8.83, 6.37, 14.5], [10.19, 10.83, 15.03], [8.83, 3.76, 15.6], [10.18, 8.27, 15.83], [8.83, 1.17, 16.54], [10.19, 5.69, 16.83], [8.83, 10.17, 17.27], [10.19, 3.09, 17.86], [8.84, 7.63, 18.11], [10.19, 0.57, 18.79], [8.83, 5.02, 19.12], [10.19, 9.58, 19.54], [8.83, 2.49, 20.16], [10.19, 6.94, 20.29], [8.83, 11.44, 21.08], [-0.01, 0.66, 11.26]]}, "run_times": ["search for forms and paths on the learned potential PET-MAD, 20 runs (108 to 201 atoms): 1 to 4,752 s each on 8 vCPUs (AMD EPYC, AMD EPYC 9755, Intel Xeon).", "search for forms and paths on the learned potential PET-MAD, 2 runs (200 to 201 atoms): 25 to 7,319 s each on 16 vCPUs (AMD EPYC, AMD EPYC 9755).", "force constants on the learned potential PET-MAD, from which DFT's optimiser starts, 23 runs (200 to 201 atoms): 70 to 377 s each on 8 vCPUs (AMD EPYC, AMD EPYC 9755, Intel Xeon).", "r²SCAN relaxations of forms, paths and saddles in the DFT code, 25 runs (200 to 201 atoms): 16 to 166 s each on one H100.", "r²SCAN single point, with a search for lower electronic states, in the DFT code, 21 runs (108 to 201 atoms): 39 to 93 s each on one H100.", "PBEsol stresses of the perfect crystal, for its lattice, in the DFT code (1 atoms): 5 s on 16 vCPUs (AMD EPYC).", "PBEsol single point, with a search for lower electronic states, in the DFT code, 9 runs (108 to 201 atoms): 26 to 54 s each on one H100.", "RPBE stresses of the perfect crystal, for its lattice, in the DFT code (1 atoms): 5 s on 16 vCPUs (AMD EPYC).", "RPBE single point, with a search for lower electronic states, in the DFT code, 9 runs (108 to 201 atoms): 23 to 44 s each on one H100.", "r²SCAN single point, with a search for lower electronic states, in the DFT code, 2 runs (108 to 200 atoms): 49 to 76 s each on one H200.", "r²SCAN relaxations of forms, paths and saddles in the DFT code, 4 runs (108 to 109 atoms): 293 to 2,140 s each on 8 vCPUs (AMD EPYC, Intel Xeon).", "PBEsol single point, with a search for lower electronic states, in the DFT code (108 atoms): 20 s on one H200.", "RPBE single point, with a search for lower electronic states, in the DFT code (108 atoms): 27 s on one H200."]}